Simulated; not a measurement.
{"subject": "GaAs with Sb on 3.12% of the As sites (6.9×10²⁰ cm⁻³)", "series": ["Dopants on 3.12% of the As sites of GaAs (6.9×10²⁰ cm⁻³)", "Sb on As in GaAs"], "host": {"name": "GaAs", "space_group": "F-43m", "conventional_vectors_ang": {"a": [5.668, 0.0, 0.0], "b": [0.0, 5.668, 0.0], "c": [0.0, 0.0, 5.668]}, "about": "Its lattice was relaxed beforehand in our DFT code, with r²SCAN.", "conduction_edge_at": "Γ", "valence_edge_at": "Γ"}, "cell": {"about": "One neutral dopant in a periodic cell with the undoped lattice, so the dopants form an ordered array, all of them substitutional, with no pairs, clusters or compensating defects. It doesn't show whether so much can be dissolved, or how much of it would be active in a real sample. In particular, one neutral dopant can't form a negative DX centre by taking another's electron.", "formula": "Ga32As31Sb", "nearest_dopants_apart_ang": 11.3, "vectors_ang": [[11.336, 0.0, 0.0], [0.0, 11.336, 0.0], [0.0, 0.0, 11.336]]}, "structure": {"method": "r²SCAN in VASP 6.6.1 (our patched build), on a k-mesh of 3×3×3, through Γ, with our own optimiser. PBEsol first relaxed 6 starts with no symmetry in a cell of 64 atoms: the dopant on its site, with its neighbours moved out or in, with a bond broken in either of two ways, and shaken. r²SCAN then relaxed the lowest few there, each with the symmetry that it nearly had, and the best once more with no symmetry and a bond stretched. A form with less symmetry is taken only if it's lower by about 0.03 eV. In r²SCAN, a dopant whose valence differs from the replaced atom's began with a moment, and unless one is given lost it, or was lower without it. A hybrid's own relaxation, which wasn't run, might trap a carrier that this leaves free.", "site": "As site, beside 4 Ga", "point_group": "-43m", "keeps_the_site's_symmetry": true, "dopant's_move_ang": 0.0, "bonds_ang": ["Ga 2.581", "Ga 2.581", "Ga 2.581", "Ga 2.581"], "the_replaced_atom's_bonds_ang": ["Ga 2.454", "Ga 2.454", "Ga 2.454", "Ga 2.454"], "atoms_near_the_dopant_ang": ["Sb 0.000 0.000 0.000", "Ga 1.490 -1.490 1.490", "Ga 1.490 1.490 -1.490", "Ga -1.490 -1.490 -1.490", "Ga -1.490 1.490 1.490", "As 0.001 2.857 2.857", "As -0.001 2.857 -2.857", "As -0.001 -2.857 2.857", "As 0.001 -2.857 -2.857", "As 2.857 0.001 2.857", "As 2.857 -0.001 -2.857", "As 2.857 2.857 0.001", "As 2.857 -2.857 -0.001", "As -2.857 -0.001 2.857", "As -2.857 0.001 -2.857", "As -2.857 2.857 -0.001", "As -2.857 -2.857 0.001"]}, "lattice_strain": {"method": "r²SCAN in VASP 6.6.1 (our patched build): the doped cell's stress, less the undoped cell's and corrected for the plane waves' cutoff and the forces left on its atoms, over the host's stiffness. This is the strain that would free the cell, to first order, averaged over the dopant's orientations. It includes the free carriers' own effect. The bands below are at the undoped lattice, and the gap's further change is the undoped host's under this strain, in r²SCAN.", "known_error": "Against measured lattices, for 17 dopants in Si, Ge, diamond, GaAs, GaSb and two oxides, the median error in the strain over the dopants' density was 0.25 Å³, or 9%, with every sign right, which passed our check. In those oxides, Nb's in SrTiO₃ was 1% too large, and Sn's in In₂O₃ 37% too small. It has no layered host.", "mean_linear_strain_percent": 0.265, "linear_strain_over_the_dopants'_density_ang3": 3.85, "gap's_further_change_eV": -0.064}, "bands": {"method": "Each method is a self-consistent run in VASP 6.6.1 (our patched build) on the structure above, with a Gaussian smearing of 0.08 eV and no spin–orbit coupling. Our own script unfolds its orbitals by projecting them on the host's Bloch states. A doped cell's band edge is where most of the weight of the host's edge state has gone, so the dopant's own states may lie in the gap beyond it. Where the dopant splits degenerate states, an edge or valley is the mean of those that fold onto one k-point of the cell. Changes are from the same cell with no dopant, and an edge's own shift is against the mean potential at the cores of the host's atoms beyond the dopant's neighbours. A share on an atom is that of the weight within all the atoms' spheres. Carriers count as free where over half of their orbital (or 35%, if that gives a whole number of them) lies on the host's few states nearest the edge, or nearly all on its nearest dozen, and the edge itself holds some. Two filled orbitals that share one such state evenly count as one. The plane waves reach 430 eV, with the PAW files As_GW, Ga_d_GW and Sb_GW. The array folds host states near the conduction edge onto each other, and the dopant's self-consistent potential mixes them. The scattering potential is the root-mean-square matrix element between those that first become nearly level, about 0.42 eV from the edge and 0.96 Å⁻¹ apart, times the cell's volume. Where a second band is nearly level at the same wavevector, the mean includes the element with it too, which may be zero by symmetry. In the Born approximation the rate of scattering between them goes as its square. It isn't a mobility, and says nothing of scattering between other states. It's left out where the dopant mixes them strongly with further levels.", "known_error": "For 11 isovalent dopants in tetrahedral hosts and In₂O₃, HSE06's change of gap, with the lattice free, always had the measured sign, and a median error of 0.02 eV, or 18% (15 to 34% in the meta-GGAs). It missed our check on the differences between one host's dopants. In our tests on F in ZnO and Al in Si, a cutoff of 620 eV with finer grids moved the meta-GGAs' change of gap, Fermi level and mass by at most 1%. For Al in 54 atoms of Si, a finer k-mesh moved HSE06's by 3%, 1% and under 1%. The array's shape matters. For 147 dopants in two shapes of cell, scaled to one concentration, r²SCAN's change of gap differed by a median of 0.012 eV (28% of it), and for one in ten by over 0.04 eV, or more than its own size. ", "HSE06, a screened hybrid": {"k_mesh": "2×2×2, shifted off Γ", "spin": "It was run without spin.", "outcome": "It gives no free carriers.", "undoped_gap_eV": 1.304, "gap_change_eV": -0.01, "conduction_edge": {"shift_eV": 0.032, "weight_kept_percent": 94, "on_the_dopant_percent": 0.6}, "valence_edge": {"shift_eV": 0.043, "weight_kept_percent": 98, "on_the_dopant_percent": 5.9}, "gap_between_the_cell's_filled_and_empty_bands_at_the_k_points_run_eV": 1.293, "next_valleys": [{"band": "conduction", "at": "L", "from_the_edge_when_undoped_eV": 0.411, "change_eV": -0.014}], "conduction_band_at_the_level_that_one_electron_for_each_dopant_would_reach": {"slope_over_the_undoped_band's": 1.0, "at_each_pair_of_k_points": [1.0, 1.0, 1.0, 1.0], "with_only_the_seven_nearest_put_down_to_the_array": 1.0, "with_the_array's_own_slowing": 0.99, "weight_kept_percent": 98, "on_the_dopant_percent": 1.0, "mostly_in_its_shell": "s", "on_the_replaced_atom_when_undoped_percent": 1.3}}, "r²SCAN, a meta-GGA": {"k_mesh": "6×6×6, shifted off Γ", "spin": "It was run without spin.", "outcome": "It gives no free carriers.", "gap_change_eV": -0.01, "conduction_edge": {"shift_eV": 0.032, "weight_kept_percent": 94, "on_the_dopant_percent": 0.6}, "valence_edge": {"shift_eV": 0.042, "weight_kept_percent": 98, "on_the_dopant_percent": 5.7}, "gap_between_the_cell's_filled_and_empty_bands_at_the_k_points_run_eV": 0.917, "next_valleys": [{"band": "conduction", "at": "L", "from_the_edge_when_undoped_eV": 0.409, "change_eV": -0.011}], "conduction_band_at_the_level_that_one_electron_for_each_dopant_would_reach": {"slope_over_the_undoped_band's": 1.0, "at_each_pair_of_k_points": [1.0, 1.0, 1.0, 1.0], "with_only_the_seven_nearest_put_down_to_the_array": 1.0, "with_the_array's_own_slowing": 0.99, "weight_kept_percent": 98, "on_the_dopant_percent": 1.0, "mostly_in_its_shell": "s", "on_the_replaced_atom_when_undoped_percent": 1.2}, "scattering_potential_for_electrons_eV_ang3": 47.0}, "TASK, a meta-GGA made for band gaps": {"k_mesh": "6×6×6, shifted off Γ", "spin": "It was run without spin.", "outcome": "It gives no free carriers.", "gap_change_eV": -0.031, "conduction_edge": {"shift_eV": 0.017, "weight_kept_percent": 93, "on_the_dopant_percent": 0.5}, "valence_edge": {"shift_eV": 0.048, "weight_kept_percent": 98, "on_the_dopant_percent": 5.9}, "gap_between_the_cell's_filled_and_empty_bands_at_the_k_points_run_eV": 1.518, "next_valleys": [{"band": "conduction", "at": "L", "from_the_edge_when_undoped_eV": 0.337, "change_eV": 0.0}], "conduction_band_at_the_level_that_one_electron_for_each_dopant_would_reach": {"slope_over_the_undoped_band's": 1.0, "at_each_pair_of_k_points": [1.0, 1.0, 1.0, 1.0], "with_only_the_seven_nearest_put_down_to_the_array": 1.0, "with_the_array's_own_slowing": 1.0, "weight_kept_percent": 97, "on_the_dopant_percent": 0.9, "mostly_in_its_shell": "s", "on_the_replaced_atom_when_undoped_percent": 1.2}, "scattering_potential_for_electrons_eV_ang3": 62.0}, "LAK, a meta-GGA made for gaps and bonding": {"k_mesh": "6×6×6, shifted off Γ", "spin": "It was run without spin.", "outcome": "It gives no free carriers.", "gap_change_eV": -0.026, "conduction_edge": {"shift_eV": 0.022, "weight_kept_percent": 91, "on_the_dopant_percent": 0.4}, "valence_edge": {"shift_eV": 0.047, "weight_kept_percent": 98, "on_the_dopant_percent": 6.1}, "gap_between_the_cell's_filled_and_empty_bands_at_the_k_points_run_eV": 1.388, "next_valleys": [{"band": "conduction", "at": "L", "from_the_edge_when_undoped_eV": 0.269, "change_eV": -0.003}], "conduction_band_at_the_level_that_one_electron_for_each_dopant_would_reach": {"slope_over_the_undoped_band's": 1.0, "at_each_pair_of_k_points": [1.0, 1.0, 1.0, 1.0], "with_only_the_seven_nearest_put_down_to_the_array": 1.0, "with_the_array's_own_slowing": 0.99, "weight_kept_percent": 98, "on_the_dopant_percent": 1.0, "mostly_in_its_shell": "s", "on_the_replaced_atom_when_undoped_percent": 1.2}}, "agreement": "The methods agree on the number of free carriers. At the undoped lattice the gap narrows in HSE06, TASK and LAK, and changes by no more than 0.01 eV in r²SCAN."}, "run_times": ["PBEsol relaxation of a doped cell in VASP, 6 runs (64 atoms): 243 to 380 s each on 8 vCPUs (Intel Xeon).", "r²SCAN relaxation of a doped cell in VASP, 2 runs (64 atoms): 397 to 5,342 s each on 32 vCPUs (AMD EPYC, Intel Xeon).", "r²SCAN stress of the doped cell in VASP (64 atoms): 2,419 s on 32 vCPUs (AMD EPYC).", "r²SCAN stress of the undoped cell in VASP (64 atoms): 769 s on 32 vCPUs (AMD EPYC).", "r²SCAN bands of the doped cell in VASP (64 atoms): 1,088 s on 32 vCPUs (Intel Xeon).", "r²SCAN bands of the undoped cell in VASP (64 atoms): 1,124 s on 32 vCPUs (AMD EPYC).", "TASK bands of the doped cell in VASP (64 atoms): 2,265 s on 32 vCPUs (AMD EPYC).", "TASK bands of the undoped cell in VASP (64 atoms): 997 s on 32 vCPUs (AMD EPYC).", "LAK bands of the doped cell in VASP (64 atoms): 1,267 s on 32 vCPUs (AMD EPYC).", "LAK bands of the undoped cell in VASP (64 atoms): 998 s on 32 vCPUs (AMD EPYC).", "HSE06 bands of the doped cell in VASP (64 atoms): 6,823 s on 32 vCPUs (Intel Xeon).", "HSE06 bands of the undoped cell in VASP (64 atoms): 5,250 s on 32 vCPUs (Intel Xeon)."]}